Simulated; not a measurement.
{"formula": "Cs3Nb5O14", "space_group": "P31m", "property": "electric field gradients and quadrupole couplings", "method": {"name": "r²SCAN", "program": "dft", "known_error": "In our tests on 74 crystals, 83 quadrupole couplings of various elements lay typically 10% from the measured ones, and within 25% four times in five, though small ones can be far off."}, "notes": ["The gradients are for atoms at rest. Vzz is the tensor's principal value of largest size. A coupling is the size of eQVzz/h, for the isotope's tabulated quadrupole moment Q (Stone, IAEA, INDC(NDS)-0833, 2021). A site's number counts its element's sites in the structure's order.", "The remaining notes are on the crystal's structure and ground state.", "In a wide-gap oxide of Ti, V, Nb, Ta, Mo or W, the gap in r²SCAN is typically 0 to 15% below the measured edge of absorption, by our tests."], "caution": "Some of these results are doubtful; see the notes after them.", "values": {"sites": {"Cs": {"Vzz_1e21_V_per_m2": 6.87, "asymmetry": 0.8, "isotope": "133Cs", "quadrupole_coupling_size_MHz": 0.57, "highest_NQR_line_MHz": 0.114}, "Nb1": {"Vzz_1e21_V_per_m2": 1.79, "asymmetry": 0.0, "Vzz_axis": "along c (towards a neighbouring O)", "isotope": "93Nb", "quadrupole_coupling_size_MHz": 13.9, "highest_NQR_line_MHz": 2.31}, "Nb2": {"Vzz_1e21_V_per_m2": 11.6, "asymmetry": 0.12, "Vzz_axis": "along c (towards a neighbouring O)", "isotope": "93Nb", "quadrupole_coupling_size_MHz": 89.6, "highest_NQR_line_MHz": 14.9}, "O1": {"Vzz_1e21_V_per_m2": -1.11, "asymmetry": 0.0, "isotope": "17O", "quadrupole_coupling_size_MHz": 0.69, "highest_NQR_line_MHz": 0.207}, "O2": {"Vzz_1e21_V_per_m2": 2.53, "asymmetry": 0.46, "isotope": "17O", "quadrupole_coupling_size_MHz": 1.57, "highest_NQR_line_MHz": 0.453}, "O3": {"Vzz_1e21_V_per_m2": -1.16, "asymmetry": 0.12, "isotope": "17O", "quadrupole_coupling_size_MHz": 0.717, "highest_NQR_line_MHz": 0.214}, "O4": {"Vzz_1e21_V_per_m2": 2.37, "asymmetry": 0.37, "isotope": "17O", "quadrupole_coupling_size_MHz": 1.47, "highest_NQR_line_MHz": 0.429}}}, "structure": {"cell": {"a": 9.326, "c": 5.644}, "sites": [["Cs", "3c", 0.3807, 0, 0], ["Nb", "2b", "1/3", "2/3", 0.4864], ["Nb", "3c", 0.7704, 0, 0.5029], ["O", "2b", "1/3", "2/3", 0.7988], ["O", "3c", 0.1689, 0, 0.4458], ["O", "3c", 0.7447, 0, 0.8082], ["O", "6d", 0.1674, 0.7089, 0.3798]], "relaxed_in": "r²SCAN", "starting_structure": "a guess, made by putting other elements into a known structure and scaling its cell"}, "ground_state": {"method": "r²SCAN", "program": "dft", "energy_above_hull_meV_per_atom": 68, "magnetic_order": "none"}, "notes_on_the_results": {"notes": ["By Löwdin's projections, Nb1's d orbitals hold 3.18 electrons, and dxy + dx²−y² − (dxz + dyz)/2 − dz² is −0.12, with z along the axis of Vzz; Nb2's d orbitals hold 3.08 electrons, and dxy + dx²−y² − (dxz + dyz)/2 − dz² is −0.21, with z along the axis of Vzz. These counts move charge from anions to cations, so they compare only between sites with like neighbours, and to about 0.03 electron. A positive imbalance makes Vzz more positive, but uneven p orbitals, which aren't counted, often outweigh it.", "Where the asymmetry is near 1, Vzz's sign and axis say little."]}, "run_times": {"this_property": ["r²SCAN single point with electric field gradients (22 atoms, 112 k-points): 41 s on 4 vCPUs (Intel Xeon).", "r²SCAN single point (22 atoms, 112 k-points): 87 s on 4 vCPUs (Intel Xeon).", "Together these used 8.5 vCPU-minutes."]}}